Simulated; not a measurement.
{"formula": "ZnFeAs2O7", "space_group": "P2_1/c", "property": "relaxed structure and formation energy", "method": {"name": "r²SCAN+U (U = 2.5 eV on Fe)", "program": "dft", "known_error": "On oxides and halides with a U in our tests, it missed measured formation enthalpies by 0.03 eV per atom and volumes by 1% on average. Its competing phases and elements may have used any of our builds. Put on one zero, their energies agreed within 0.13 meV per atom in nine of ten, but about one magnetic run in fifty ended in another state."}, "notes": ["A learned potential took the relaxation's first steps, and DFT finished it. No distortion of lower symmetry was looked for, except any that an order of spins or orbitals brings, so the crystal may be unstable against one.", "The hull is built from a list of measured and predicted phases of these elements, in the same method. Most of those were relaxed by a learned potential and then loosely by DFT, which in a few left the potential's cell as it was.", "The energies of the metals with a U, and of O₂, F₂ and Cl₂, each have a shift that is fitted to measured formation enthalpies.", "A label such as As1 counts that element's sites, in the structure's order.", "The formation energy is relative to hcp Zn, Fe's fitted energy, black As (not its usual form) and O₂'s fitted energy.", "Our list of phases has no other structure of this formula, so none was compared.", "The relaxed crystal is itself among the listed phases, one from the Materials Project.", "In our tests on oxides, the gap in r²SCAN with a U missed measured ones by 0.5 eV on average, and was about as often too wide as too narrow.", "r²SCAN+U can choose the wrong magnetic order, or give one to a crystal that really has none."], "caution": "Some of these results are doubtful; see the notes after them.", "values": {"formation_energy_eV_per_atom": -1.542, "energy_above_hull_meV_per_atom": 19, "band_gap_eV": 1.48, "gap_is_direct": false, "least_direct_gap_eV": 1.5, "density_g_per_cm3": 4.7, "volume_Å3_per_atom": 12.29, "magnetic_order": "antiferromagnetic", "kind_of_order_is_decided_in_this_method": true, "net_moment_μB_per_formula_unit": 0.0, "dimensions_of_bonding": 3, "is_polar": false, "nearest_neighbours_Å": {"As–O": 1.65, "Fe–O": 1.97, "Zn–O": 2.03}, "neighbours": {"Zn": "6 O at 2.03 to 2.15 Å", "Fe": "5 O at 1.97 to 2.15 Å", "As1 and As2": "4 O at 1.65 to 1.74 Å [AsO₄ tetrahedron, angles 99 to 115°]", "O1": "1 As at 1.68 Å and 2 Zn at 2.03 and 2.15 Å", "O2": "1 As at 1.65 Å and 1 Fe at 1.97 Å (As–O–Fe 147°)", "O3, O5, O6 and O7": "1 As at 1.67 to 1.69 Å, 1 Zn at 2.09 to 2.15 Å and 1 Fe at 2.07 to 2.15 Å", "O4": "2 As at 1.73 and 1.74 Å (143° apart)"}, "shortest_distances_of_other_pairs_Å": {"Zn–Fe": 3.27, "Zn–Zn": 3.36}, "lowest_mixture_of_other_formulas": [{"formula": "Zn3(AsO4)2", "space_group": "P2_1/c", "share_of_atoms": 0.394, "formation_energy_eV_per_atom": -1.62, "structure_is_from": "the Materials Project"}, {"formula": "Fe7(AsO4)6", "space_group": "P-1", "share_of_atoms": 0.374, "formation_energy_eV_per_atom": -1.559, "structure_is_from": "the Materials Project"}, {"formula": "FeAs2O6", "space_group": "P-31m", "share_of_atoms": 0.182, "formation_energy_eV_per_atom": -1.496, "structure_is_by_analogy": true}, {"formula": "As2O3", "space_group": "P2_1/c", "share_of_atoms": 0.051, "formation_energy_eV_per_atom": -1.354, "structure_is_from": "the Materials Project"}], "energy_above_that_mixture_meV_per_atom": 19}, "structure": {"cell": {"a": 7.259, "b": 8.601, "c": 9.548, "beta": 114.86}, "sites": [["Zn", "4e", 0.233, 0.0644, 0.1166], ["Fe", "4e", 0.2939, 0.0591, 0.6653], ["As", "4e", 0.0463, 0.7387, 0.7285], ["As", "4e", 0.4814, 0.7319, 0.0372], ["O", "4e", 0.0153, 0.5892, 0.6076], ["O", "4e", 0.0915, 0.5948, 0.162], ["O", "4e", 0.1398, 0.2496, 0.7121], ["O", "4e", 0.2492, 0.6749, 0.8952], ["O", "4e", 0.3575, 0.2422, 0.5481], ["O", "4e", 0.456, 0.5984, 0.6148], ["O", "4e", 0.4785, 0.0816, 0.3418]], "relaxed_in": "r²SCAN+U (U = 2.5 eV on Fe)", "before_relaxation": {"source": "a calculated one from the Materials Project", "space_group": "P2_1/c", "cell": {"a": 7.264, "b": 8.572, "c": 9.591, "beta": 114.76}, "sites": [["Zn", "4e", 0.2319, 0.0651, 0.1142], ["Fe", "4e", 0.3012, 0.0613, 0.6706], ["As", "4e", 0.0497, 0.7389, 0.732], ["As", "4e", 0.4804, 0.7289, 0.0373], ["O", "4e", 0.0187, 0.5936, 0.6054], ["O", "4e", 0.1066, 0.5905, 0.1769], ["O", "4e", 0.1433, 0.2498, 0.715], ["O", "4e", 0.2457, 0.6686, 0.8996], ["O", "4e", 0.3597, 0.2392, 0.5505], ["O", "4e", 0.4544, 0.5985, 0.6129], ["O", "4e", 0.4773, 0.079, 0.339]]}}, "notes_on_the_results": {"notes": ["Through its 6 O, Zn shares edges with 1 Zn and 2 Fe, and corners with 6 As. Through its 5 O, Fe shares edges with 2 Zn, and corners with 5 As. Through its 4 O, As1 shares corners with 3 Zn, 2 Fe and 1 As (As–O–As 143°). Through its 4 O, As2 shares corners with 3 Zn, 3 Fe and 1 As (As–O–As 143°).", "Occupations of the d shells' natural orbitals, out of 1 for each spin, with U = 2.5 eV on Fe: Fe, majority 1.00 × 2, 0.99 × 3 and minority 0.99, 0.11, 0.06, 0.04 × 2.", "The electrons with a U may settle in several states, and this is the lowest that a search found in this cell.", "The band gap is indirect, from the zone-boundary point k = (0, 0.5, 0) to Γ. The least direct gap lies at Γ. Here k is in the reciprocal axes of the conventional cell."]}, "run_times": {"relaxation_and_ground_state": ["The learned potential PET-OMat, first guess at the structure, which DFT may not use (44 atoms): 15 s on 4 vCPUs (Intel Xeon).", "r²SCAN+U single point, 6 runs (44 atoms, spin-polarised): from 33 s (12 k-points, light settings) to 2.8 min (72 k-points) on 4 vCPUs (Intel Xeon), summing to 8.8 min.", "r²SCAN+U single point, 18 runs: from 6 s (44 atoms, 24 k-points, light settings) to 2.1 min (44 atoms, 72 k-points, spin-polarised) on 16 vCPUs, summing to 13 min.", "r²SCAN+U search for the lowest filling of the orbitals, 2 runs (44 atoms, 6 k-points, spin-polarised, light settings): 2.3 to 4.6 min each on 4 vCPUs (Intel Xeon 6975P-C).", "r²SCAN+U relaxation (44 atoms, 20 k-points, spin-polarised, 9 steps): 5.6 min on 4 vCPUs (Intel Xeon Platinum 8488C).", "r²SCAN+U single point with band energies (44 atoms, 72 k-points, bands at 54 k-points, spin-polarised): 7 s on one H100 GPU.", "r²SCAN+U single point with band energies (44 atoms, 72 k-points, bands at 10 k-points, spin-polarised): 43 s on 16 vCPUs (AMD EPYC).", "Together these used 5.1 vCPU-hours and 7 s of an H100."]}}